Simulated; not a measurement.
{"formula": "Zn5Se4S", "space_group": "R3m", "property": "point defect", "of": {"defect": "interstitial H"}, "method": {"name": "DD-RSH-CAM supercell at one k-point, with the atoms held where r²SCAN left them after a search in PBEsol, and corrected for its size", "program": "VASP 6.6.1, with our DFT code for the band gap and the permittivities, and pydefect 0.10.1 for the correction", "known_error": "Hydrogen's levels were 0.13 eV from measured ones on average in eight semiconductors."}, "notes": ["Charges from +1 to −1 were calculated, in a supercell of 70 atoms whose images lie 10.5 Å apart. There, at one mean-value k-point, away from Γ, VASP relaxed eleven defect structures with PBEsol, and then, with r²SCAN, the best at each charge that the defect held. A relaxation stops, often at its first step in the second functional, once it is predicted to gain under 4 meV more in the first or 8 meV in the second, and that gain is counted. One that runs out of steps may have up to 50 meV left. The size correction (after Kumagai and Oba) uses a static permittivity of 9.3 to 9.4 by axis.", "VASP then ran DD-RSH-CAM on four of the defect's structures and on the perfect cell, with the atoms held. Those are the states that were stable in r²SCAN or might become so, and the hybrid hasn't tested any other charge. The valence-band top is the perfect cell's highest level, moved by r²SCAN's step from its k-point to the true top, and the gap of 3.1 eV is DD-RSH-CAM's by our DFT code. DD-RSH-CAM's share of exact exchange falls from 100% at short range to 16% at long range, which is the inverse of the crystal's electronic permittivity, and is half way between at 0.4 Å.", "Only its likeliest places were calculated, so a lower one may have been missed. Only the nearest neighbours are listed, so longer bonds may be left out.", "The remaining notes are on the crystal's structure and ground state.", "The gap in r²SCAN is typically 20 to 30% too narrow, by our tests."], "values": {"host_band_gap_eV": 3.08, "stable_charges": [1, -1], "transition_levels": [{"charges": "+1/-1", "above_valence_band_eV": 2.08, "below_conduction_band_eV": 1.0}]}, "structure": {"cell": {"a": 3.967, "c": 48.6}, "sites": [["Zn", "3a", 0, 0, 0], ["Zn", "3a", 0, 0, 0.1978], ["Zn", "3a", 0, 0, 0.3956], ["Zn", "3a", 0, 0, 0.5988], ["Zn", "3a", 0, 0, 0.7968], ["Se", "3a", 0, 0, 0.1474], ["Se", "3a", 0, 0, 0.5484], ["Se", "3a", 0, 0, 0.7464], ["Se", "3a", 0, 0, 0.9495], ["S", "3a", 0, 0, 0.3476]], "relaxed_in": "r²SCAN", "starting_structure": "a calculated one from the Materials Project"}, "ground_state": {"method": "r²SCAN", "program": "our DFT code", "energy_above_hull_meV_per_atom": 8, "magnetic_order": "none"}, "repeats": [{"of": "the study of a defect in DD-RSH-CAM", "report": ["Our DFT code repeated one DD-RSH-CAM run for each charge that counts, on the structure that was picked from VASP's runs, with its own PAW files. Counting from the valence-band top, it has (+1/−1) at 1.95 eV (2.08 eV). VASP's values are in brackets. The gap, the step from the supercell's k-point to the true valence-band top and the permittivity weren't repeated. Our DFT code's orbitals weren't examined, so VASP's runs decide which states count."], "run_times": {"this_calculation": ["Our DFT code, DD-RSH-CAM single point, 4 runs (1 k-point): from 9.7 min (71 atoms, charged cell) to 26 min (71 atoms, spin-polarised) on 16 vCPUs (AMD EPYC), summing to 60 min.", "pydefect, finite-size charge corrections, 2 runs: 2 to 3 s each on 4 vCPUs (AMD EPYC).", "Our DFT code, r²SCAN single point with band energies (10 atoms, 100 k-points, bands at 26 k-points): 17 s on 4 vCPUs (AMD EPYC).", "Together these used 16 vCPU-hours."]}}], "notes_on_the_results": {"notes": ["As the Fermi level rises through the gap, the defect's charge goes from +1 to −1. (+1/−1) lies 2.08 eV above the valence-band top and 1.00 eV below the conduction-band bottom. It takes more than one electron at once (negative U), and there the charge 0 lies 0.66 eV higher.", "Counting from the valence-band top, the study from r²SCAN's energies, in HSE06's gap of 2.5 eV, has (+1/−1) at 1.55 eV. That puts (+1/−1) 0.91 eV below HSE06's conduction-band bottom.", "At a charge of +1, it has 1 S at 1.35 Å, and one Zn atom has moved 0.8 Å away from it. At a charge of −1, it has 2 Zn at 1.66 to 1.84 Å."]}, "run_times": {"this_property": ["Our DFT code, r²SCAN DFPT permittivity and Born charges with their ground state (10 atoms, 100 k-points, further k-points of its own for the field's response): 42 s on 16 vCPUs (AMD EPYC).", "Our DFT code, RPA@r²SCAN dielectric matrix at one q-point with its ground state (10 atoms, 4 k-points, 921 empty bands, 150 eV screening cutoff): 14 s on 16 vCPUs (AMD EPYC).", "Our DFT code, DD-RSH-CAM single point (10 atoms, 49 k-points): 46 s on 16 vCPUs (AMD EPYC).", "Our DFT code, r²SCAN single point (10 atoms, 49 k-points): 9 s on 4 vCPUs (AMD EPYC).", "Our DFT code, HSE06 single point (10 atoms, 49 k-points): 25 s on 16 vCPUs (AMD EPYC).", "Our DFT code, r²SCAN single point with band energies (10 atoms, 100 k-points, bands at 4 k-points): 13 s on 4 vCPUs (AMD EPYC).", "Our DFT code, r²SCAN DFPT Γ-point phonons, permittivity and Born charges with their ground state (10 atoms, 100 k-points, further k-points of its own for the field's response): 76 s on 16 vCPUs (AMD EPYC).", "pydefect, finite-size charge corrections, 17 runs: 2 to 3 s each on 4 vCPUs (AMD EPYC), summing to 38 s.", "Its runs, timed or not, include those on the perfect crystal, and the semilocal search for the defect's structures."]}}